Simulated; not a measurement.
{"formula": "C12H12ClNO3", "space_group": "P-1", "property": "Bader charges", "method": {"name": "r²SCAN+rVV10, with Bader's analysis of the density", "program": "our DFT code", "known_error": "In our tests on over 100 crystals, our DFT code's and VASP's mean charges of an element differed by 0.01 e in the median, and by about 0.3 e at most, in perchlorates, where our DFT code's match a calculation with all the electrons."}, "notes": ["Sites are numbered by element in the order of the structure's list, and are given only where an element's atoms differ by 0.05 e or more.", "A Bader charge is not an oxidation state: in a salt it's usually smaller, and in an alloy it also counts how the atoms share the space.", "Our own script averages the atoms' charges, and gives any maximum of the density on a bond between two like atoms of a non-metal or metalloid to those atoms.", "The remaining notes are on the crystal's structure and ground state.", "In a crystal of molecules, the gap in r²SCAN+rVV10 was typically 35 to 45% narrower than by G₀W₀ in our tests."], "structure": {"cell": {"a": 6.141, "b": 6.883, "c": 14.126, "alpha": 106.61, "beta": 92.55, "gamma": 102.85}, "sites": [["C", "2i", -0.006, 0.2405, 0.1589], ["C", "2i", 0.0907, 0.7628, 0.9403], ["C", "2i", 0.0732, 0.7648, 0.5031], ["C", "2i", 0.1212, 0.2708, 0.6873], ["C", "2i", 0.1336, 0.776, 0.7672], ["C", "2i", 0.1117, 0.7942, 0.3377], ["C", "2i", 0.1603, 0.3029, 0.5219], ["C", "2i", 0.1892, 0.791, 0.6016], ["C", "2i", 0.2073, 0.8111, 0.4313], ["C", "2i", 0.228, 0.2819, 0.7864], ["C", "2i", 0.2544, 0.3217, 0.6159], ["C", "2i", 0.4058, 0.7571, 0.0395], ["H", "2i", 0.1061, 0.2212, 0.831], ["H", "2i", 0.1158, 0.2484, 0.3385], ["H", "2i", 0.219, 0.8362, 0.284], ["H", "2i", 0.2733, 0.3426, 0.4697], ["H", "2i", 0.3136, 0.7972, 0.7789], ["H", "2i", 0.3125, 0.4427, 0.829], ["H", "2i", 0.323, 0.6055, 0.0471], ["H", "2i", 0.3572, 0.1932, 0.7765], ["H", "2i", 0.3821, 0.8824, 0.1026], ["H", "2i", 0.3875, 0.8659, 0.4506], ["H", "2i", 0.4353, 0.3759, 0.6348], ["H", "2i", 0.4166, 0.2307, 0.9679], ["O", "2i", 0.026, 0.25, -0.0065], ["O", "2i", 0.3124, 0.7778, 0.9485], ["O", "2i", 0.3938, 0.8298, 0.6197], ["N", "2i", 0.0515, 0.7686, 0.6751], ["Cl", "2i", 0.2811, 0.2739, 0.1794]], "relaxed_in": "r²SCAN+rVV10", "starting_structure": "a measured one from the Crystallography Open Database"}, "values": {"mean_charges_e": {"C": 0.33, "H": 0.1, "O": -1.2, "N": -1.32, "Cl": -0.24}, "charges_of_unlike_sites_e": {"C1": 0.11, "C2": 1.68, "C3": -0.03, "C4": -0.02, "C5": 0.52, "C6": -0.03, "C7": -0.04, "C8": 1.47, "C9": -0.03, "C10": -0.03, "C11": -0.03, "C12": 0.4, "H1": 0.07, "H2": 0.46, "H3": 0.06, "H4": 0.05, "H5": 0.15, "H6": 0.05, "H7": 0.07, "H8": 0.02, "H9": 0.05, "H10": 0.09, "H11": 0.05, "H12": 0.09, "O1": -1.23, "O2": -1.15, "O3": -1.22}, "mean_basin_volumes_Å3": {"C": 9.2, "H": 6.2, "O": 16.4, "N": 12.7, "Cl": 29.1}}, "ground_state": {"method": "r²SCAN+rVV10", "program": "our DFT code", "energy_above_hull_meV_per_atom": 240, "magnetic_order": "none"}, "notes_on_the_results": {"notes": ["The remaining notes are on the crystal's structure and ground state.", "Its volume ends 9% smaller than in the measured structure from which it began. The calculation leaves out thermal and zero-point expansion."]}, "run_times": {"this_property": ["Our DFT code, r²SCAN+rVV10 single point with Bader charges (58 atoms, 80 k-points): 42 s on 16 vCPUs (AMD EPYC)."]}}